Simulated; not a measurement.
{"formula": "Cr2GeC", "space_group": "R-3m", "property": "altermagnetism and spin splitting", "method": {"name": "r²SCAN", "program": "dft", "known_error": "Its classing of a given order agreed with a second analysis for all 137 antiferromagnets in our tests, so it is as sure as the calculated order and structure."}, "notes": ["In the calculated order, spins are opposed in all of the Cr–Cr pairs at 2.70 Å and in none at 3.02 Å. The real crystal's pattern can be another.", "The remaining notes are on the crystal's structure and ground state.", "r²SCAN puts the magnetic metals Cr, Fe and Co too low in energy beside many of their compounds, so one that has been made can seem unstable, most of all where that element is among its competing phases.", "r²SCAN can give a metal moments that are too large, or that the real one lacks, and can choose the wrong order."], "caution": "The crystal's structure or ground state is in some doubt; see the notes after the results.", "structure": {"cell": {"a": 3.016, "c": 18.379}, "sites": [["Cr", "6c", 0, 0, 0.2227], ["Ge", "3a", 0, 0, 0], ["C", "3b", 0, 0, 0.5]], "relaxed_in": "r²SCAN", "starting_structure": "a calculated one from the Alexandria database"}, "values": {"is_altermagnet": false, "largest_spin_moment_within_a_sphere_μB": 2.01}, "ground_state": {"method": "r²SCAN", "program": "dft", "energy_above_hull_meV_per_atom": 27, "magnetic_order": "antiferromagnetic"}, "notes_on_the_results": {"notes": ["It isn't an altermagnet, since a translation takes one spin's atoms to the other's, which makes the two spins' bands the same at every k-point. None of the orders that were searched is one.", "The remaining notes are on the crystal's structure and ground state.", "The crystal's relaxation began in space group C2/m with 4 atoms in the primitive cell, and ended within 0.03 Å of the higher symmetry of space group R-3m.", "The crystal lies 27 meV per atom above another structure of this formula, one from the Materials Project in space group P6_3/mmc.", "Against the structure on which the magnetic orders were first compared, the lowest one's relaxation strains the crystal by up to 1.2% and shifts atoms by up to 0.05 Å."]}}